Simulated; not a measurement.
{"formula": "V3SeI3Br4", "space_group": "P1", "property": "effective masses", "method": {"name": "r²SCAN+U+rVV10 without spin–orbit coupling or phonons, as the bare bands' conductivity masses, averaged over each edge's carriers at 300 K", "program": "The DFT code and BoltzTraP2 26.3.1"}, "notes": ["A carrier's mass is the harmonic mean over directions.", "The distance to the next band is the least at one k-point, among the states within 0.1 eV of the edge.", "A density-of-states mass is that of one band with both spins which would hold as many carriers.", "Spin–orbit coupling on its heavy atoms can change the masses markedly.", "The moments are held in their order, which a real crystal may have lost at 300 K. Another order, even of nearly the same energy, can halve or double a heavy mass.", "These masses can depend strongly on the U, and with the same U two codes differed by a quarter in one of our tests. Real carriers in such a crystal may hop as small polarons, which are left out.", "Coordinates of k are in the reciprocal axes of the conventional cell.", "The remaining notes are on the crystal's structure and ground state.", "In our tests on five chlorides and bromides, the gap in r²SCAN with a U was up to 1.5 eV too narrow.", "With spin–orbit coupling a gap in r²SCAN+U+rVV10 is usually too narrow, so it needn't be nearer the real one than the gap without.", "r²SCAN+U+rVV10 can choose the wrong magnetic order, or give one to a crystal that really has none.", "With a U, an order of the d orbitals can distort a crystal far more than it really does."], "caution": "Some of these results are doubtful; see the notes after them.", "structure": {"cell": {"a": 6.319, "b": 7.522, "c": 7.617, "alpha": 60.67, "beta": 89.56, "gamma": 89.44}, "sites": [["V", "1a", 0, 0, 0], ["V", "1a", 0.0011, 0.4642, 0.995], ["V", "1a", 0.9978, 0.9872, 0.4786], ["Se", "1a", 0.7713, 0.1423, 0.1621], ["I", "1a", 0.7474, 0.1512, 0.6548], ["I", "1a", 0.7507, 0.6497, 0.1526], ["I", "1a", 0.7535, 0.6447, 0.6575], ["Br", "1a", 0.2228, 0.8131, 0.8268], ["Br", "1a", 0.2271, 0.3082, 0.3132], ["Br", "1a", 0.2334, 0.8283, 0.3204], ["Br", "1a", 0.2405, 0.3084, 0.835]], "relaxed_in": "r²SCAN+U+rVV10 (U = 1 eV on V)", "starting_structure": "a calculated one, made by putting other elements into a structure from the Materials Project or the Crystallography Open Database and relaxing it with the learned potential PET-OMat"}, "values": {"electron_mass_mₑ": 5.0, "electron_masses_by_direction_mₑ": {"at 19° from c": 3.2, "at 19° from the normal to the ac plane": 4.1, "at 3° from a": 28}, "electron_mass_within_layers_mₑ": 3.6, "electron_density_of_states_mass_mₑ": 3.7, "effective_density_of_conduction_states_at_300_K_per_cm3": 1.8e+20, "conduction_bottom_at": "near k = (0.16, 0.48, −0.02)", "distance_to_the_next_conduction_band_of_its_spin_eV": 0.12, "distance_to_the_conduction_bottom_of_the_other_spin_eV": 1.36, "hole_mass_mₑ": 1.6, "hole_masses_by_direction_mₑ": {"at 6° from b": 0.74, "at 6° from the normal to the ab plane": 1.9, "at 2° from the normal to the bc plane": 24}, "hole_mass_within_layers_mₑ": 1.1, "hole_density_of_states_mass_mₑ": 3.1, "effective_density_of_valence_states_at_300_K_per_cm3": 1.4e+20, "valence_top_at": "near k = (0.31, −0.05, 0.12)", "distance_to_the_next_valence_band_of_its_spin_eV": 0.1, "distance_to_the_valence_top_of_the_other_spin_eV": 0.16}, "ground_state": {"method": "r²SCAN+U+rVV10", "program": "dft", "energy_above_hull_meV_per_atom": 70, "magnetic_order": "ferromagnetic"}, "notes_on_the_results": {"notes": ["HSE06 puts the valence top at Γ, so the holes' masses may differ from these.", "The gap of these bands, 0.59 eV, is well under HSE06's, 1.50, but HSE06 can overstate the gaps of such compounds, so either may be the nearer.", "The real crystal may be a metal, without these band edges.", "The remaining notes are on the crystal's structure and ground state.", "The crystal's relaxation began in space group P3m1 with 11 atoms in the primitive cell, and didn't keep that symmetry."], "on_the_method": {"known_error": "We have no test on magnets or on bands as narrow as its electrons', whose masses depend strongly on the functional and the U, and whose real carriers often hop as small polarons."}}, "run_times": {"this_property": ["r²SCAN+U+rVV10 single point with band energies, 6 runs (11 atoms, 140 k-points, spin-polarised): from 39 s (bands at 2 k-points) to 2.3 min (bands at 320 k-points) on 16 vCPUs, summing to 9.0 min.", "BoltzTraP2, band interpolation and Boltzmann transport (11 atoms, 8 bands, 624 irreducible k-points): 11 s on 4 vCPUs (Intel Xeon).", "Together these used 2.4 vCPU-hours."]}}